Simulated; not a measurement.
{"material": "amorphous Sc₀.₆La₀.₄O₁.₅ on Si", "family": "amorphous insulators on silicon, germanium and other cubic channels", "design": {"channel": "Si", "host": "Sc", "guest": "La", "share": 0.4, "nitrogen": 0}, "what": "one cell of amorphous Sc₀.₆La₀.₄O₁.₅", "formula": "La16Sc24O60", "method": "Quenched from the melt with the learned potential PET-MAD, which also gave the vibrations, and relaxed with its cell in r²SCAN (our DFT code). The gap with vibrations is from one snapshot, so its difference from the gap at rest is noisy. A gap is at Γ. It passes over one filled level for every 20 anions, and up to as many empty ones that are spread over fewer than ten atoms. The optical permittivity is from r²SCAN in VASP.", "check_against_measurements": {"summary": "This method failed its check, against internal photoemission from one group on 12 channels and photoemission from seven groups on silicon. Between channels, a change in the insulator's conduction edge over the channel's valence edge was 0.68 eV off (root mean square), where 0.5 was allowed and predicting no change gives 0.70. A change of insulator was 0.69 eV off for electrons, against 0.64, and 0.87 for holes, against 0.92. Without silica, both were about twice as far off as predicting no change. Against internal photoemission, the conduction edges of insulators other than silica lay 0.5 eV too low on silicon, on average, and 0.5 eV too high on germanium. Barriers for holes were 0.7 eV too high on average, and Al₂O₃'s and HfO₂'s on silicon 0.9 to 2.3 eV too high. Nine of the alloy channels weren't compared, SiGe among them. The channel's gap, which the barrier for electrons subtracts, is unchecked, as are the density, the permittivity and the bonds.", "properties": {}}, "caveats": ["By our own rule, a cell is partly crystallised if its cations' strongest Bragg peak is over half a perfect crystal's. Glassy ones have 0.15 to 0.4 of it, and some lie between.", "The hybrid's gaps of these glasses can miss those of real films by about 2 eV either way. Silica's is 9.9 eV against a measured 8.9 (Afanas'ev and Stesmans, 2000)."], "quench_ps": 14.1, "partly_crystallised": false, "density_g_cm3": 4.832, "optical_permittivity_zz": 4.182, "gap_ev": {"r2scan": 4.288, "hse06": 5.346, "dielectric_dependent_pbe0": 5.994, "dielectric_dependent_pbe0_with_vibrations": 5.756}, "cations": {"La": {"anions_around": 6.875, "median_bond_angstrom": 2.462}, "Sc": {"anions_around": 5.625, "median_bond_angstrom": 2.094}}, "largest_force_left_ev_angstrom": 0.04, "structure_from_learned_potential": {"lattice_angstrom": [[11.321, 0.0, 0.0], [0.0, 11.321, 0.0], [0.0, 0.0, 11.321]], "sites_fractional": [["Sc", 0.9693, 0.49, 0.7333], ["Sc", 0.5104, 0.6019, 0.8334], ["O", 0.2869, 0.2801, 0.7414], ["La", 0.1144, 0.28, 0.2173], ["La", 0.9221, 0.9917, 0.718], ["O", 0.1234, 0.0819, 0.7033], ["Sc", 0.7625, 0.318, 0.122], ["La", 0.451, 0.4191, 0.5633], ["O", 0.0933, 0.5616, 0.6075], ["O", 0.2121, 0.4517, 0.3207], ["Sc", 0.687, 0.3782, 0.7476], ["O", 0.0221, 0.3423, 0.4729], ["Sc", 0.0117, 0.5012, 0.0635], ["La", 0.8167, 0.1095, 0.3483], ["O", 0.8436, 0.2836, 0.2703], ["O", 0.4774, 0.8251, 0.416], ["O", 0.5523, 0.274, 0.686], ["Sc", 0.9022, 0.2614, 0.5966], ["O", 0.488, 0.0438, 0.6999], ["O", 0.8298, 0.4432, 0.8491], ["La", 0.7793, 0.4218, 0.3965], ["Sc", 0.2323, 0.6536, 0.6724], ["Sc", 0.1424, 0.1755, 0.8454], ["O", 0.7153, 0.965, 0.6554], ["O", 0.679, 0.4764, 0.1183], ["O", 0.0227, 0.3141, 0.7465], ["O", 0.1528, 0.1776, 0.0314], ["O", 0.2523, 0.8902, 0.3145], ["Sc", 0.4483, 0.3078, 0.2886], ["O", 0.6173, 0.9749, 0.935], ["Sc", 0.6015, 0.1048, 0.0696], ["O", 0.0604, 0.8604, 0.6253], ["La", 0.2677, 0.9388, 0.7015], ["O", 0.3825, 0.2615, 0.4541], ["La", 0.1888, 0.224, 0.5564], ["Sc", 0.2947, 0.7345, 0.3961], ["Sc", 0.4848, 0.7189, 0.5651], ["Sc", 0.2034, 0.8112, 0.1611], ["O", 0.975, 0.1152, 0.8848], ["La", 0.6862, 0.8645, 0.4119], ["O", 0.3009, 0.0767, 0.8673], ["O", 0.4054, 0.5973, 0.4607], ["Sc", 0.5165, 0.392, 0.0384], ["Sc", 0.0735, 0.5056, 0.4146], ["La", 0.2514, 0.4418, 0.8788], ["Sc", 0.8773, 0.2613, 0.8869], ["O", 0.2004, 0.9394, 0.0482], ["O", 0.7877, 0.2104, 0.7297], ["O", 0.449, 0.2346, 0.9724], ["O", 0.8854, 0.6373, 0.0406], ["O", 0.5866, 0.2583, 0.1779], ["O", 0.9298, 0.3427, 0.0465], ["O", 0.2485, 0.0438, 0.5011], ["O", 0.8843, 0.5954, 0.4572], ["O", 0.7288, 0.2211, 0.9818], ["O", 0.0303, 0.8563, 0.2006], ["O", 0.5051, 0.7683, 0.7358], ["Sc", 0.7435, 0.5498, 0.968], ["La", 0.0767, 0.9516, 0.4098], ["O", 0.6087, 0.0576, 0.4395], ["O", 0.1367, 0.6551, 0.093], ["Sc", 0.7575, 0.6052, 0.61], ["O", 0.5715, 0.4282, 0.3868], ["O", 0.9482, 0.1002, 0.533], ["O", 0.3056, 0.7758, 0.5735], ["O", 0.7416, 0.0207, 0.1638], ["Sc", 0.2683, 0.535, 0.1705], ["Sc", 0.9884, 0.7194, 0.5503], ["O", 0.6494, 0.6853, 0.4967], ["O", 0.8189, 0.435, 0.6188], ["O", 0.4286, 0.4509, 0.1887], ["O", 0.0664, 0.537, 0.8755], ["O", 0.3608, 0.5463, 0.7237], ["O", 0.3118, 0.1954, 0.226], ["O", 0.3428, 0.6874, 0.2272], ["O", 0.0186, 0.0999, 0.2719], ["O", 0.8937, 0.8408, 0.4322], ["O", 0.9829, 0.4996, 0.2492], ["La", 0.9189, 0.6985, 0.2598], ["Sc", 0.6408, 0.1291, 0.6032], ["O", 0.7052, 0.7436, 0.2395], ["O", 0.6436, 0.6871, 0.9275], ["O", 0.1119, 0.695, 0.4054], ["O", 0.6013, 0.449, 0.8908], ["La", 0.0426, 0.7404, 0.9149], ["O", 0.7511, 0.2423, 0.4953], ["La", 0.0053, 0.0237, 0.0735], ["La", 0.5385, 0.6103, 0.2835], ["Sc", 0.5891, 0.9196, 0.7726], ["La", 0.405, 0.031, 0.3547], ["O", 0.9028, 0.8872, 0.9322], ["O", 0.8928, 0.6683, 0.7028], ["O", 0.4018, 0.5285, 0.9706], ["O", 0.459, 0.0251, 0.1421], ["La", 0.7303, 0.8422, 0.0434], ["O", 0.2107, 0.7592, 0.8046], ["O", 0.6055, 0.5336, 0.6783], ["Sc", 0.43, 0.1845, 0.8014], ["Sc", 0.3152, 0.0931, 0.0543], ["O", 0.1741, 0.4206, 0.071]]}, "structure_after_r2scan": {"lattice_angstrom": [[11.088, -0.137, 0.234], [-0.137, 11.736, -0.066], [0.234, -0.066, 11.261]], "sites_fractional": [["Sc", 0.9728, 0.4913, 0.7234], ["Sc", 0.5118, 0.6009, 0.8402], ["O", 0.2828, 0.273, 0.7406], ["La", 0.1113, 0.2828, 0.2217], ["La", 0.9222, 0.9961, 0.7215], ["O", 0.1246, 0.0766, 0.7071], ["Sc", 0.7582, 0.3177, 0.121], ["La", 0.4496, 0.4229, 0.5648], ["O", 0.0952, 0.5665, 0.5939], ["O", 0.21, 0.4569, 0.3087], ["Sc", 0.6855, 0.3803, 0.7449], ["O", 0.0238, 0.3444, 0.4636], ["Sc", 0.0091, 0.5033, 0.079], ["La", 0.8161, 0.1104, 0.344], ["O", 0.8524, 0.2751, 0.258], ["O", 0.4715, 0.8281, 0.4348], ["O", 0.5497, 0.2758, 0.6817], ["Sc", 0.9032, 0.2631, 0.5929], ["O", 0.4906, 0.0464, 0.7038], ["O", 0.8313, 0.4453, 0.8415], ["La", 0.7913, 0.4144, 0.3929], ["Sc", 0.2183, 0.647, 0.7005], ["Sc", 0.1462, 0.1699, 0.8477], ["O", 0.7167, 0.971, 0.6494], ["O", 0.6782, 0.471, 0.1202], ["O", 0.0211, 0.3169, 0.7388], ["O", 0.1497, 0.1786, 0.0351], ["O", 0.2577, 0.8829, 0.3159], ["Sc", 0.4434, 0.307, 0.2904], ["O", 0.6264, 0.9703, 0.9335], ["Sc", 0.6167, 0.0975, 0.0681], ["O", 0.055, 0.8664, 0.6186], ["La", 0.267, 0.9355, 0.6931], ["O", 0.3732, 0.272, 0.4582], ["La", 0.184, 0.2158, 0.554], ["Sc", 0.2972, 0.7326, 0.3992], ["Sc", 0.4765, 0.7129, 0.5749], ["Sc", 0.208, 0.8115, 0.162], ["O", 0.9689, 0.1215, 0.8882], ["La", 0.6839, 0.8651, 0.4288], ["O", 0.2991, 0.0757, 0.8685], ["O", 0.4088, 0.5958, 0.4581], ["Sc", 0.5129, 0.3887, 0.0391], ["Sc", 0.0773, 0.5095, 0.4125], ["La", 0.2531, 0.4284, 0.8799], ["Sc", 0.8785, 0.2669, 0.8801], ["O", 0.2084, 0.946, 0.0608], ["O", 0.7824, 0.2159, 0.728], ["O", 0.4273, 0.2517, 0.9655], ["O", 0.8864, 0.6318, 0.0426], ["O", 0.5831, 0.2521, 0.1777], ["O", 0.9215, 0.3585, 0.0343], ["O", 0.2523, 0.0419, 0.4965], ["O", 0.8818, 0.5956, 0.4569], ["O", 0.7223, 0.2259, 0.9781], ["O", 0.0293, 0.853, 0.1958], ["O", 0.5096, 0.769, 0.7426], ["Sc", 0.7454, 0.5434, 0.9689], ["La", 0.0755, 0.952, 0.4074], ["O", 0.6075, 0.0568, 0.4396], ["O", 0.1385, 0.654, 0.0963], ["Sc", 0.7578, 0.6014, 0.6049], ["O", 0.5792, 0.4275, 0.3899], ["O", 0.9594, 0.1074, 0.5344], ["O", 0.2931, 0.7574, 0.5827], ["O", 0.7505, 0.0218, 0.1562], ["Sc", 0.2783, 0.5393, 0.1577], ["Sc", 0.9929, 0.721, 0.5486], ["O", 0.6475, 0.6898, 0.5056], ["O", 0.819, 0.4326, 0.6122], ["O", 0.4302, 0.4463, 0.1932], ["O", 0.0963, 0.554, 0.8389], ["O", 0.3593, 0.551, 0.7312], ["O", 0.3084, 0.1958, 0.2304], ["O", 0.352, 0.685, 0.2274], ["O", 0.0219, 0.0954, 0.2716], ["O", 0.8945, 0.8343, 0.4354], ["O", 0.9709, 0.4971, 0.2538], ["La", 0.9169, 0.6996, 0.2655], ["Sc", 0.6402, 0.1315, 0.6038], ["O", 0.7055, 0.7509, 0.2432], ["O", 0.6443, 0.6775, 0.938], ["O", 0.1104, 0.6944, 0.395], ["O", 0.5984, 0.4503, 0.8917], ["La", 0.0406, 0.739, 0.9259], ["O", 0.7547, 0.2382, 0.4919], ["La", 0.0055, 0.0208, 0.075], ["La", 0.5448, 0.6026, 0.2866], ["Sc", 0.587, 0.9234, 0.771], ["La", 0.4104, 0.0257, 0.3488], ["O", 0.906, 0.8855, 0.933], ["O", 0.8923, 0.6612, 0.6996], ["O", 0.3958, 0.527, 0.9812], ["O", 0.4607, 0.031, 0.1374], ["La", 0.7259, 0.8356, 0.0431], ["O", 0.2044, 0.7797, 0.8095], ["O", 0.6039, 0.5306, 0.6821], ["Sc", 0.4265, 0.1867, 0.7987], ["Sc", 0.3137, 0.0986, 0.0574], ["O", 0.1684, 0.4235, 0.0701]]}, "run_times": ["r²SCAN and HSE06 on the channel's crystal in our DFT code (8 atoms): 26 s on 16 vCPUs (Intel Xeon).", "melt, quench and vibrations of the glass with PET-MAD, 6 runs (100 atoms): 1,692 to 2,012 s each on 4 vCPUs (AMD EPYC).", "r²SCAN relaxation of the glass in our DFT code, 6 runs (100 atoms): 200 to 399 s each on 16 vCPUs (AMD EPYC, Intel Xeon).", "levels of the glass in our DFT code, once with HSE06 and twice with dielectric-dependent PBE0, 6 runs (100 atoms): 235 to 506 s each on 16 vCPUs (AMD EPYC, Intel Xeon).", "melt and quench of the insulator on the channel with PET-MAD, 10 runs (214 atoms): 553 to 5,271 s each on 16 vCPUs (AMD EPYC, Intel Xeon).", "r²SCAN relaxation of the stack in our DFT code, 10 runs (214 atoms): 145 to 315 s each on 16 vCPUs (AMD EPYC, Intel Xeon)."]}